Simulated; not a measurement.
{"formula": "ZrAuAl", "space_group": "P-62m", "property": "Mössbauer parameters", "of": {"nucleus": "197Au"}, "method": {"name": "r²SCAN", "program": "dft", "known_error": "Those of linear gold(I) were 11 to 38% too small, and those of square-planar gold(III) up to 1.9 mm/s off, most of all where the measured one is near zero."}, "notes": ["Spin–orbit coupling is left out, which can move the gradients at and beside Au. In our tests it moved some heavy elements' by next to nothing, and Bi's in Bi₂Se₃ by over half.", "The line was fitted to shifts from −1.47 to +2.45 mm/s, so one outside that range may be further off."], "values": {"sites": {"Au1": {"isomer_shift_mm_per_s": null, "quadrupole_splitting_mm_per_s": -0.34, "Vzz_1e21_V_per_m2": -3.21, "asymmetry": 0, "Vzz_axis": "along c"}, "Au2": {"isomer_shift_mm_per_s": null, "quadrupole_splitting_mm_per_s": -2.01, "Vzz_1e21_V_per_m2": -19.0, "asymmetry": 0, "Vzz_axis": "along c"}}}, "structure": {"cell": {"a": 6.834, "c": 4.129}, "sites": [["Zr", "3f", 0.4169, 0, 0], ["Au", "1a", 0, 0, 0], ["Au", "2d", "1/3", "2/3", 0.5], ["Al", "3g", 0.7504, 0, 0.5]], "relaxed_in": "r²SCAN", "starting_structure": "a calculated one from the Open Quantum Materials Database"}, "ground_state": {"method": "r²SCAN", "program": "dft", "energy_above_hull_meV_per_atom": 0, "magnetic_order": "none"}, "notes_on_the_results": {"notes": ["The parameters are for atoms at rest. Velocities are for the γ ray of 77.3 keV. The splitting has the sign of eQVzz, for the ground level's tabulated quadrupole moment Q of +547 mb (Stone, IAEA, INDC(NDS)-0833, 2021). A site's number counts its element's sites in the structure's order.", "At Au1 the isomer shift comes out as +5.22 mm/s.", "At Au2 the isomer shift comes out as +5.51 mm/s.", "By Löwdin's projections in the DFT code, Au1's d orbitals hold 9.46 electrons, and dxy + dx²−y² − (dxz + dyz)/2 − dz² is 0.00, with z along the axis of Vzz; Au2's d orbitals hold 9.45 electrons, and dxy + dx²−y² − (dxz + dyz)/2 − dz² is +0.01, with z along the axis of Vzz. These counts move charge from anions to cations, so they compare only between sites with like neighbours, and to about 0.03 electron. A positive imbalance makes Vzz more positive, but uneven p orbitals, which aren't counted, often outweigh it.", "The isomer shift is against a source in Pt, from the density at the nucleus by a straight line that is fitted to the measured shifts of 12 sites. It misses those by nearly a fifth of their range, so the shift isn't given as a value."]}, "run_times": {"this_property": ["r²SCAN single point with electric field gradients (9 atoms, 2,880 k-points): 32 s on 4 vCPUs (AMD EPYC).", "r²SCAN single point with electric field gradients on a coarser k-mesh as a check (9 atoms, 1,600 k-points): 56 s on 4 vCPUs (Intel Xeon).", "r²SCAN single point (9 atoms, 768 k-points): 35 s on 4 vCPUs (Intel Xeon).", "Together these used 8.2 vCPU-minutes."]}}